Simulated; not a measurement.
{"formula": "ZnCo(HPO3)2·5H2O", "space_group": "P-1", "property": "magnetic ground state among collinear orders", "method": {"name": "r²SCAN+U (U = 2.3 eV on Co)", "program": "dft", "known_error": "On oxides and halides with a U in our tests, it told rightly whether a magnet has a net moment or is an antiferromagnet in 158 of 184, missed measured ordered moments by 0.3 μB on average, and gave an order to 10 of 11 that really have none. Its competing phases and elements may have used one too. Put on one zero, their energies agreed within 0.13 meV per atom in nine of ten, but about one magnetic run in fifty ended in another state."}, "notes": ["The moments are spins alone, and a site's is that within a sphere whose radius is about 0.4 of its atom's shortest bond.", "A label such as Co1 counts that element's sites, in the structure's order.", "In our tests on oxides, the gap in r²SCAN with a U missed measured ones by 0.5 eV on average, and was about as often too wide as too narrow."], "caution": "Some of these results are doubtful; see the notes after them.", "values": {"magnetic_order": "ferromagnetic", "kind_of_order_is_decided_in_this_method": false, "net_moment_μB_per_formula_unit": 3.0, "magnetisation_T": 0.13, "site_moments_μB": {"Co1": 2.62, "Co2": 2.62}, "list_of_orders": [{"order": "spins opposed in none of the Co1–Co2 pairs at 7.03 Å, none at 7.06 Å and all at 7.10 Å", "energy_meV_per_magnetic_atom": -0.1}, {"order": "spins opposed in all of the Co1–Co2 pairs at 7.03 Å, all at 7.06 Å and none at 7.10 Å", "energy_meV_per_magnetic_atom": -0.1}, {"order": "spins opposed in none of the Co1–Co2 pairs at 7.03 Å, all at 7.06 Å and all at 7.10 Å", "energy_meV_per_magnetic_atom": -0.1}, {"order": "spins opposed in all of the Co1–Co2 pairs at 7.03 Å, none at 7.06 Å and all at 7.10 Å", "energy_meV_per_magnetic_atom": 0.0}, {"order": "parallel spins", "energy_meV_per_magnetic_atom": 0}]}, "structure": {"cell": {"a": 7.488, "b": 7.602, "c": 9.411, "alpha": 88.89, "beta": 89.16, "gamma": 88.07}, "sites": [["Zn", "2i", -0.0014, 0.5022, 0.75], ["Co", "1a", 0, 0, 0], ["Co", "1h", 0.5, 0.5, 0.5], ["H", "2i", 0.0524, 0.8869, 0.2702], ["H", "2i", 0.0486, 0.0928, 0.2575], ["H", "2i", 0.2082, 0.1104, 0.4881], ["H", "2i", 0.2389, 0.2364, 0.9298], ["H", "2i", 0.2519, 0.7411, 0.594], ["H", "2i", 0.3402, 0.0613, 0.8864], ["H", "2i", 0.3675, 0.0163, 0.2105], ["H", "2i", 0.3928, 0.5885, 0.2449], ["H", "2i", 0.3993, 0.6782, 0.9722], ["H", "2i", 0.3982, 0.4153, 0.7637], ["H", "2i", 0.4323, 0.8269, 0.6358], ["H", "2i", 0.483, 0.8789, 0.2913], ["P", "2i", 0.1218, 0.2774, 0.4909], ["P", "2i", 0.2268, 0.6115, 0.9851], ["O", "2i", 0.0131, 0.7207, 0.633], ["O", "2i", 0.0295, 0.2875, 0.6368], ["O", "2i", 0.0955, 0.9859, 0.2115], ["O", "2i", 0.0873, 0.7534, 0.9536], ["O", "2i", 0.2159, 0.4682, 0.8711], ["O", "2i", 0.2176, 0.5332, 0.1364], ["O", "2i", 0.2529, 0.1114, 0.954], ["O", "2i", 0.2523, 0.4206, 0.4624], ["O", "2i", 0.3798, 0.7425, 0.573], ["O", "2i", 0.4869, -0.0032, 0.2485], ["O", "2i", 0.4995, 0.6243, 0.2955]], "relaxed_in": "r²SCAN+U (U = 2.3 eV on Co)", "starting_structure": "a calculated one from the Materials Project"}, "ground_state": {"method": "r²SCAN+U", "program": "dft", "energy_above_hull_meV_per_atom": 12}, "notes_on_the_results": {"notes": ["By their coarse meshes of k-points, the list's energies can be several meV off.", "The lowest calculated mixture of competing phases rests on the fitted energy of Co, with which that metal's compounds are usually off by 0.1 eV for each of its atoms, and seldom by over 0.3. Alloys and other metal-rich compounds of Co are left out in r²SCAN+U, and one of them might lower the mixture.", "The magnetic order is undecided, since the lowest states are too close to rank with confidence. One of them has opposed spins and no net moment, and the values are for another. The spins lie 7.0 Å or more apart and hardly couple, so they would be paramagnetic at all but the lowest temperatures.", "No state is clearly lower than this one, of those found from 11 collinear starts. The list's distances and energies, per Co, are from rougher runs with fewer k-points, on the structure relaxed from parallel spins. With the full k-points, and relaxed only where that promised a gain, the best other state lies 0.1 meV per Co lower. That is so slight that parallel spins are shown by convention. The list leaves out further states, from 0.0 up.", "The electrons with a U may settle in several states, and this is the lowest that a search found in this cell."]}}